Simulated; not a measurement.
{"material": "LaAl₀.₂₅Sc₀.₇₅O₃/PbSnO₃ on LaAl₀.₂₅Sc₀.₇₅O₃(001)", "family": "junctions of perovskite oxides", "design": {"substrate": "LaAl0.25Sc0.75O3", "face": "001", "first": "LaAl0.25Sc0.75O3", "second": "PbSnO3"}, "junction": "LaAl₀.₂₅Sc₀.₇₅O₃/PbSnO₃ on LaAl₀.₂₅Sc₀.₇₅O₃(001)", "structure": "perovskite", "substrate": "LaAl₀.₂₅Sc₀.₇₅O₃", "face": "(001)", "method": {"program": "dft", "version": "0.2.0 for most permittivities and relaxations of superlattices", "settings": "PAW at 520 eV. Each layer is relaxed in r²SCAN as a strained bulk crystal. Its band edges are those of a dielectric-dependent hybrid, which is PBE0 with its share of exact exchange set once to the inverse of the layer's electronic permittivity in r²SCAN. r²SCAN adds the shifts from a finer k-mesh and from spin–orbit coupling. The potentials at the atoms of an r²SCAN superlattice line up the two layers, whose middles are held while the interfaces relax, and the barriers are the mean of its two interfaces'."}, "check_against_measurements": {"summary": "The barrier for holes was compared with five measured junctions (Schafranek et al., 2011; Treske et al., 2015; Baniecki et al., 2017; Kim et al., 2019; Hoffmann et al., 2026), which are too few for a verdict. Two of the five are photoemission values that their authors think 0.3 and 0.4 eV too small, and two more junctions were left out since laboratories disagree. Its mean error was 0.58 eV in a value, more than the measured values' mean size of 0.34 eV, and 0.43 eV in a change between two junctions, which beats predicting no change (0.73 eV) only through one of the five. Two barriers calculated as 1.1 eV were measured as 0.16 and 0.30 eV, and one calculated as −0.54 eV as 0.15 eV. HSE06, which hadn't been chosen beforehand, did better on the same five, with 0.37 eV in a value and 0.16 eV in a change. The barrier for electrons did worse than predicting no change, with a mean error of 1.2 eV on six junctions, whose values were derived from valence offsets and gaps, or from tunnelling fits that their authors call underestimates (Kim et al., 2017 and 2019; Cho et al., 2021). Alloys and the gaps are unchecked.", "properties": {"barrier for holes": {"bar": "missed, with too few cases, an error in a change of 0.43 eV, against a bar of 0.35 and 0.73 for predicting no change, and an error in a value of 0.58 eV, against a bar of 0.17", "least_change_taken_as_resolved": "0.75 eV"}}, "failed": {"barrier for electrons": "an error in a change of 0.83 eV, against a bar of 0.13 and 0.27 for predicting no change"}}, "warnings": "An alloy is one small ordered cell, the interfaces are undoped, and the atoms don't vibrate. Whether a layer could be grown, or would relax its strain, separate or take another structure, is untested. Each bulk layer keeps a centre of inversion, so a ferroelectric is calculated unpolarised. The superlattice's free planes can polarise. In five junctions with a titanate, barring their moves in the plane changed the r²SCAN line-up by up to 0.05 eV. Relaxed in the DFT code's r²SCAN, eleven alloys' lattice constants lay from 0.1% below to 0.8% above the interpolated ones, so an alloy's strains can be out by that much. Two B cations in equal amounts are in rock-salt order, whose gap may be far from a random alloy's. The layers share an AO plane at one interface and a BO₂ plane at the other, and the barriers are the mean of the two. Those planes leave no charge even where the cations' valences differ, so any electron gas is left out.", "definitions": "The barrier for electrons is the second layer's conduction edge less the first's, and that for holes is the first's valence edge less the second's. Of the four methods, the last is the result, and the only one that the check against measurements speaks of. The substrate only sets the lattice in the plane. Strain is positive under tension, against a lattice that in an alloy is interpolated linearly between calculated ones.", "barriers_from_the_first_layer_into_the_second_eV": {"r²SCAN": {"electrons": -2.13, "holes": -0.037}, "HSE06": {"electrons": -2.59, "holes": -0.225}, "dielectric-dependent hybrid": {"electrons": -2.694, "holes": -0.394}, "that hybrid with spin–orbit coupling": {"electrons": -2.726, "holes": -0.375}}, "calculated_alignment": "straddling (type I)", "layers": [{"material": "LaAl₀.₂₅Sc₀.₇₅O₃", "is_an_ordered_model_of_an_alloy": true, "strains_along_the_cell_vectors_in_the_plane_percent": [0.0, 0.0], "principal_strains_in_the_plane_percent": [0.0, 0.0], "strain_along_the_growth_percent": 0.23, "mean_bonds_A": {"Al–O": 1.954, "Sc–O": 2.088}, "mean_B_O_B_angles_degrees": {"in the plane": 152.9, "across the plane": 152.3}, "electronic_permittivity_r2scan": 4.59, "share_of_exact_exchange": 0.218, "orbitals_of_the_edges_r2scan": {"valence": {"O 2p": 0.973, "La 5p": 0.009, "La 5d": 0.009}, "conduction": {"O 2p": 0.034, "Sc 3d": 0.549, "La 5d": 0.137, "La 4f": 0.278}}, "gap_eV": {"r²SCAN": 4.541, "HSE06": 5.86, "dielectric-dependent hybrid": 6.285, "that hybrid with spin–orbit coupling": 6.285}, "structure_before_relaxing_A": {"symbols": ["O", "O", "O", "O", "O", "O", "O", "O", "O", "O", "O", "O", "Al", "Sc", "Sc", "Sc", "La", "La", "La", "La"], "cell": [[5.64, 0.0, 0.0], [0.0, 5.64, 0.0], [0.0, 0.0, 7.977]], "positions": [[1.269, 1.551, -0.199404], [4.089, 1.269, 0.199404], [1.551, 4.371, -0.199404], [4.371, 4.089, 0.199404], [0.28203, 0.0, 1.99425], [2.53797, 2.82, 1.99425], [1.269, 1.551, 4.187904], [4.089, 1.269, 3.789096], [1.551, 4.371, 4.187904], [4.371, 4.089, 3.789096], [-0.28203, 0.0, 5.98275], [3.10203, 2.82, 5.98275], [0.0, 0.0, 0.0], [2.82, 2.82, 0.0], [0.0, 0.0, 3.9885], [2.82, 2.82, 3.9885], [2.82, 0.0, 1.99425], [0.0, 2.82, 1.99425], [2.82, 0.0, 5.98275], [0.0, 2.82, 5.98275]]}, "structure_after_relaxing_A": {"symbols": ["O", "O", "O", "O", "O", "O", "O", "O", "O", "O", "O", "O", "Al", "Sc", "Sc", "Sc", "La", "La", "La", "La"], "cell": [[5.64, 0.0, 0.0], [0.0, 5.64, 0.0], [0.018824, 0.005232, 7.995692]], "positions": [[1.213086, 1.517707, 7.656322], [4.145431, 1.196896, 0.34441], [1.513392, 4.448336, 7.651282], [4.445738, 4.127525, 0.33937], [0.472968, 0.108591, 1.899562], [2.336856, 2.951239, 1.987768], [1.129073, 1.701885, 4.362099], [3.953191, 1.118652, 3.612327], [1.705633, 4.526579, 4.383365], [4.529751, 3.943347, 3.633592], [5.185856, -0.103359, 6.096129], [3.321968, 2.693993, 6.007923], [0.0, 0.0, -0.0], [2.82, 2.82, -0.0], [0.009412, 0.002616, 3.997846], [2.829412, 2.822616, 3.997846], [2.864628, -0.172461, 1.95021], [-0.032105, 2.62513, 1.949117], [2.794196, 0.177693, 6.045481], [0.050929, 3.020101, 6.046574]]}}, {"material": "PbSnO₃", "is_an_ordered_model_of_an_alloy": false, "strains_along_the_cell_vectors_in_the_plane_percent": [-2.07, -2.07], "principal_strains_in_the_plane_percent": [-2.07, -2.07], "strain_along_the_growth_percent": 2.51, "mean_bonds_A": {"Sn–O": 2.056}, "mean_B_O_B_angles_degrees": {"in the plane": 156.9, "across the plane": 168.2}, "electronic_permittivity_r2scan": 5.57, "share_of_exact_exchange": 0.18, "orbitals_of_the_edges_r2scan": {"valence": {"O 2p": 0.754, "Pb 6s": 0.227, "Pb 6p": 0.008}, "conduction": {"O 2s": 0.135, "O 2p": 0.243, "Sn 5s": 0.579, "Pb 6s": 0.041}}, "gap_eV": {"r²SCAN": 2.374, "HSE06": 3.044, "dielectric-dependent hybrid": 3.197, "that hybrid with spin–orbit coupling": 3.184}, "structure_before_relaxing_A": {"symbols": ["O", "O", "O", "O", "O", "O", "O", "O", "O", "O", "O", "O", "Sn", "Sn", "Sn", "Sn", "Pb", "Pb", "Pb", "Pb"], "cell": [[5.64, 0.0, 0.0], [0.0, 5.64, 0.0], [0.0, 0.0, 8.246669]], "positions": [[1.269, 1.551, -0.206178], [4.089, 1.269, 0.206178], [1.551, 4.371, -0.206178], [4.371, 4.089, 0.206178], [0.281984, 0.0, 2.061667], [2.538016, 2.82, 2.061667], [1.551, 1.269, 4.329513], [4.371, 1.551, 3.917156], [1.269, 4.089, 4.329513], [4.089, 4.371, 3.917156], [-0.281984, 0.0, 6.185002], [3.101984, 2.82, 6.185002], [0.0, 0.0, 0.0], [2.82, 2.82, 0.0], [0.0, 0.0, 4.123334], [2.82, 2.82, 4.123334], [2.82, 0.0, 2.061667], [0.0, 2.82, 2.061667], [2.82, 0.0, 6.185002], [0.0, 2.82, 6.185002]]}, "structure_after_relaxing_A": {"symbols": ["O", "O", "O", "O", "O", "O", "O", "O", "O", "O", "O", "O", "Sn", "Sn", "Sn", "Sn", "Pb", "Pb", "Pb", "Pb"], "cell": [[5.64, 0.0, 0.0], [0.0, 5.64, 0.0], [0.0, -0.064895, 8.348167]], "positions": [[1.129512, 1.624081, 8.249001], [3.949512, 1.131025, 0.099166], [1.690488, 4.444081, 8.249001], [4.510488, 3.951025, 0.099166], [0.215321, -0.016224, 2.087042], [2.604679, 2.803776, 2.087042], [1.690488, 1.098578, 4.27325], [4.510488, 1.656528, 4.074917], [1.129512, 3.918578, 4.27325], [3.949512, 4.476528, 4.074917], [5.424679, -0.048671, 6.261126], [3.035321, 2.771329, 6.261126], [0.0, 0.0, -0.0], [2.82, 2.82, 0.0], [-0.0, -0.032447, 4.174084], [2.82, 2.787553, 4.174084], [2.757623, -0.016224, 2.087042], [0.062377, 2.803776, 2.087042], [2.882377, -0.048671, 6.261126], [-0.062377, 2.771329, 6.261126]]}}], "superlattice": {"thicknesses_A": {"LaAl₀.₂₅Sc₀.₇₅O₃": 22.0, "PbSnO₃": 27.1}, "atoms_held": [1, 3, 6, 8, 11, 14, 17, 20, 23, 26, 29, 31, 34, 36, 39, 42, 45, 48, 51, 53, 56, 59, 63, 66, 70, 73, 76, 79, 82, 85, 89, 92, 95, 98, 102, 105, 108, 111, 115, 118], "structure_before_relaxing_A": {"symbols": ["O", "O", "O", "O", "O", "O", "O", "O", "O", "O", "O", "O", "O", "O", "O", "O", "O", "O", "O", "O", "O", "O", "O", "O", "O", "O", "O", "O", "O", "O", "O", "O", "O", "Al", "Al", "Al", "Sc", "Sc", "Sc", "Sc", "Sc", "Sc", "Sc", "Sc", "La", "La", "La", "La", "La", "La", "La", "La", "La", "La", "La", "O", "O", "O", "O", "O", "O", "O", "O", "O", "O", "O", "O", "O", "O", "O", "O", "O", "O", "O", "O", "O", "O", "O", "O", "O", "O", "O", "O", "O", "O", "O", "O", "O", "O", "O", "O", "O", "O", "O", "Sn", "Sn", "Sn", "Sn", "Sn", "Sn", "Sn", "Sn", "Sn", "Sn", "Sn", "Sn", "Sn", "Pb", "Pb", "Pb", "Pb", "Pb", "Pb", "Pb", "Pb", "Pb", "Pb", "Pb", "Pb", "Pb"], "cell": [[5.64, 0.0, 0.0], [0.0, 5.64, 0.0], [0.051766, -0.196521, 49.119696]], "positions": [[1.246028, 1.315954, 48.780326], [1.213086, 1.517707, 7.656322], [1.23191, 1.522939, 15.652014], [4.164255, 1.202128, 8.340102], [4.183079, 1.20736, 16.335794], [1.546334, 4.246583, 48.775286], [1.513392, 4.448336, 7.651282], [1.532216, 4.453568, 15.646974], [4.464562, 4.132757, 8.335062], [4.483386, 4.137989, 16.330754], [0.472968, 0.108591, 1.899562], [0.491792, 0.113823, 9.895254], [0.510616, 0.119055, 17.890946], [2.336856, 2.951239, 1.987768], [2.35568, 2.956471, 9.98346], [2.374504, 2.961703, 17.979152], [1.129073, 1.701885, 4.362099], [1.147897, 1.707117, 12.357791], [1.166721, 1.712349, 20.353483], [3.953191, 1.118652, 3.612327], [3.972015, 1.123884, 11.608019], [3.990839, 1.129116, 19.603711], [1.705633, 4.526579, 4.383365], [1.724457, 4.531811, 12.379057], [1.743281, 4.537043, 20.374749], [4.529751, 3.943347, 3.633592], [4.548575, 3.948579, 11.629284], [4.567399, 3.953811, 19.624976], [5.185856, 5.536641, 6.096129], [5.20468, 5.541873, 14.091821], [3.321968, 2.693993, 6.007923], [3.340792, 2.699225, 14.003615], [3.359616, 2.704457, 21.999307], [0.0, 0.0, 0.0], [0.018824, 0.005232, 7.995692], [0.037648, 0.010464, 15.991384], [2.838824, 2.825232, 7.995692], [2.857648, 2.830464, 15.991384], [0.009412, 0.002616, 3.997846], [0.028236, 0.007848, 11.993538], [0.04706, 0.01308, 19.98923], [2.829412, 2.822616, 3.997846], [2.848236, 2.827848, 11.993538], [2.86706, 2.83308, 19.98923], [2.864628, 5.467539, 1.95021], [2.883452, 5.472771, 9.945902], [2.902276, 5.478003, 17.941594], [5.607895, 2.62513, 1.949117], [5.626719, 2.630362, 9.944809], [5.645543, 2.635594, 17.940501], [2.794196, 0.177693, 6.045481], [2.81302, 0.182925, 14.041173], [0.050929, 3.020101, 6.046574], [0.069753, 3.025333, 14.042266], [0.088577, 3.030565, 22.037958], [1.181278, 1.68714, 23.976028], [1.181278, 1.622245, 32.324196], [1.181278, 1.55735, 40.672363], [4.001278, 1.129189, 24.174361], [4.001278, 1.064294, 32.522528], [4.001278, 0.999399, 40.870694], [3.949512, 1.131025, 0.099166], [1.742254, 4.50714, 23.976028], [1.742254, 4.442245, 32.324196], [1.742254, 4.37735, 40.672363], [4.562254, 3.949189, 24.174361], [4.562254, 3.884294, 32.522528], [4.562254, 3.819399, 40.870694], [4.510488, 3.951025, 0.099166], [0.267087, -0.01806, 26.162236], [0.267087, -0.082955, 34.510404], [0.267087, -0.14785, 42.85857], [2.656445, 2.80194, 26.162236], [2.656445, 2.737045, 34.510404], [2.656445, 2.67215, 42.85857], [1.742254, 1.096742, 28.348444], [1.742254, 1.031847, 36.696612], [1.742254, 0.966952, 45.044778], [4.562254, 1.654692, 28.150112], [4.562254, 1.589797, 36.498278], [4.562254, 1.524902, 44.846446], [1.181278, 3.916742, 28.348444], [1.181278, 3.851847, 36.696612], [1.181278, 3.786952, 45.044778], [4.001278, 4.474692, 28.150112], [4.001278, 4.409797, 36.498278], [4.001278, 4.344902, 44.846446], [5.476445, 0.014388, 21.988154], [5.476445, -0.050507, 30.336321], [5.476445, -0.115402, 38.684488], [5.476445, -0.180297, 47.032655], [3.087087, 2.769493, 30.336321], [3.087087, 2.704598, 38.684488], [3.087087, 2.639703, 47.032655], [0.051766, -0.001836, 24.075195], [0.051766, -0.066731, 32.423362], [0.051766, -0.131626, 40.771528], [2.871766, 2.818164, 24.075195], [2.871766, 2.753269, 32.423362], [2.871766, 2.688374, 40.771528], [2.82, 2.82, -0.0], [0.051766, -0.034283, 28.249279], [0.051766, -0.099178, 36.597446], [0.051766, -0.164073, 44.945612], [2.871766, 2.785717, 28.249279], [2.871766, 2.720822, 36.597446], [2.871766, 2.655927, 44.945612], [2.809389, -0.01806, 26.162236], [2.809389, -0.082955, 34.510404], [2.809389, -0.14785, 42.85857], [0.114143, 2.80194, 26.162236], [0.114143, 2.737045, 34.510404], [0.114143, 2.67215, 42.85857], [2.934143, 0.014388, 21.988154], [2.934143, -0.050507, 30.336321], [2.934143, -0.115402, 38.684488], [2.934143, -0.180297, 47.032655], [5.629389, 2.769493, 30.336321], [5.629389, 2.704598, 38.684488], [5.629389, 2.639703, 47.032655]]}, "structure_after_relaxing_A": {"symbols": ["O", "O", "O", "O", "O", "O", "O", "O", "O", "O", "O", "O", "O", "O", "O", "O", "O", "O", "O", "O", "O", "O", "O", "O", "O", "O", "O", "O", "O", "O", "O", "O", "O", "Al", "Al", "Al", "Sc", "Sc", "Sc", "Sc", "Sc", "Sc", "Sc", "Sc", "La", "La", "La", "La", "La", "La", "La", "La", "La", "La", "La", "O", "O", "O", "O", "O", "O", "O", "O", "O", "O", "O", "O", "O", "O", "O", "O", "O", "O", "O", "O", "O", "O", "O", "O", "O", "O", "O", "O", "O", "O", "O", "O", "O", "O", "O", "O", "O", "O", "O", "Sn", "Sn", "Sn", "Sn", "Sn", "Sn", "Sn", "Sn", "Sn", "Sn", "Sn", "Sn", "Sn", "Pb", "Pb", "Pb", "Pb", "Pb", "Pb", "Pb", "Pb", "Pb", "Pb", "Pb", "Pb", "Pb"], "cell": [[5.64, 0.0, 0.0], [0.0, 5.64, 0.0], [0.051766, -0.196521, 49.119696]], "positions": [[1.542522, 1.029422, 48.988639], [1.213086, 1.517707, 7.656322], [1.232952, 1.522668, 15.650155], [4.164255, 1.202128, 8.340102], [4.184291, 1.210069, 16.323694], [1.306532, 3.94137, 48.975576], [1.513392, 4.448336, 7.651282], [1.530154, 4.452078, 15.646029], [4.464562, 4.132757, 8.335062], [4.478188, 4.143896, 16.3245], [0.350459, 0.024831, 1.896962], [0.491792, 0.113823, 9.895254], [0.497199, 0.110822, 17.872158], [2.463005, 2.873478, 1.944964], [2.35568, 2.956471, 9.98346], [2.402023, 2.955622, 17.977256], [1.093481, 1.739287, 4.27912], [1.147897, 1.707117, 12.357791], [1.083964, 1.790927, 20.247652], [3.873048, 1.053293, 3.659523], [3.972015, 1.123884, 11.608019], [4.003524, 1.15358, 19.559123], [1.729509, 4.553923, 4.300222], [1.724457, 4.531811, 12.379057], [1.724144, 4.52128, 20.251705], [4.593169, 3.87668, 3.685528], [4.548575, 3.948579, 11.629284], [4.568173, 3.951437, 19.686757], [5.19703, 5.540865, 6.086839], [5.20468, 5.541873, 14.091821], [3.299803, 2.699206, 5.996059], [3.340792, 2.699225, 14.003615], [3.288438, 2.826267, 22.079451], [0.028388, -0.00644, -0.022186], [0.018824, 0.005232, 7.995692], [0.03168, 0.014587, 15.983204], [2.838824, 2.825232, 7.995692], [2.861734, 2.826212, 15.99056], [-0.018694, 0.019733, 3.978487], [0.028236, 0.007848, 11.993538], [0.057872, 0.029421, 19.939099], [2.847769, 2.833879, 3.990386], [2.848236, 2.827848, 11.993538], [2.859027, 2.808373, 19.995111], [2.789442, 5.587464, 1.894129], [2.883452, 5.472771, 9.945902], [2.89295, 5.470392, 17.930133], [5.650568, 2.766272, 1.907283], [5.626719, 2.630362, 9.944809], [5.651109, 2.652, 17.944571], [2.792597, 0.176496, 6.024689], [2.81302, 0.182925, 14.041173], [0.048468, 3.023072, 6.029526], [0.069753, 3.025333, 14.042266], [0.087524, 3.04579, 21.957811], [1.18091, 1.713474, 23.852972], [1.181278, 1.622245, 32.324196], [1.177564, 1.559475, 40.702262], [4.06135, 1.204302, 24.416071], [4.001278, 1.064294, 32.522528], [4.005226, 1.002267, 40.897239], [4.325109, 1.386077, 0.286036], [1.644188, 4.423547, 23.767462], [1.742254, 4.442245, 32.324196], [1.741402, 4.375587, 40.651605], [4.56013, 3.980155, 24.287794], [4.562254, 3.884294, 32.522528], [4.56155, 3.818197, 40.877036], [4.228442, 4.287139, 0.278472], [0.343056, -0.094504, 26.174115], [0.267087, -0.082955, 34.510404], [0.284443, -0.27141, 42.901094], [2.60001, 2.910822, 26.174031], [2.656445, 2.737045, 34.510404], [2.637667, 2.751616, 42.877556], [1.749558, 1.096354, 28.345882], [1.742254, 1.031847, 36.696612], [1.753208, 0.93793, 45.094669], [4.530379, 1.622798, 28.101536], [4.562254, 1.589797, 36.498278], [4.53987, 1.493049, 44.796933], [1.198611, 3.932471, 28.439184], [1.181278, 3.851847, 36.696612], [1.186737, 3.778214, 45.154065], [4.025691, 4.457108, 28.156121], [4.001278, 4.409797, 36.498278], [4.007218, 4.32217, 44.862607], [5.361833, -0.076217, 22.065021], [5.473104, 0.016655, 30.338863], [5.476445, -0.115402, 38.684488], [5.456677, -0.308218, 47.133502], [3.091581, 2.701179, 30.340353], [3.087087, 2.704598, 38.684488], [3.100443, 2.520172, 47.026804], [0.037319, 0.035861, 24.103089], [0.051766, -0.066731, 32.423362], [0.055789, -0.128918, 40.795443], [2.896445, 2.828722, 24.103312], [2.871766, 2.753269, 32.423362], [2.868053, 2.685628, 40.780855], [2.82041, 2.7971, -0.075281], [0.066255, -0.033722, 28.255531], [0.051766, -0.099178, 36.597446], [0.032506, -0.154786, 45.028012], [2.862788, 2.789531, 28.255394], [2.871766, 2.720822, 36.597446], [2.880217, 2.642646, 44.953197], [2.85143, -0.043985, 26.240935], [2.809389, -0.082955, 34.510404], [2.815389, -0.182767, 42.898986], [0.076926, 2.836547, 26.150108], [0.114143, 2.737045, 34.510404], [0.093663, 2.740786, 42.869268], [2.854209, 0.075527, 21.933532], [2.932331, -0.016861, 30.344054], [2.934143, -0.115402, 38.684488], [2.868932, -0.109422, 47.075352], [5.629351, 2.741658, 30.353498], [5.629389, 2.704598, 38.684488], [5.714604, 2.825881, 47.106968]]}}, "run_times": ["r²SCAN relaxation of a strained layer in the DFT code, 4 runs (20 atoms): 40 to 97 s each on 16 vCPUs (AMD EPYC, Intel Xeon).", "r²SCAN bands and permittivity of a strained layer in the DFT code, 2 runs (20 atoms): 138 to 208 s each on 16 vCPUs (Intel Xeon).", "r²SCAN, HSE06, dielectric-dependent hybrid and spin–orbit levels of a strained layer in the DFT code, 2 runs (20 atoms): 222 to 433 s each on 16 vCPUs (AMD EPYC, Intel Xeon).", "r²SCAN relaxation of the superlattice (120 atoms): 258 s on 16 vCPUs (AMD EPYC)."]}